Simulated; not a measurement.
{"formula": "NaCu2H3S2O10", "space_group": "C2/m", "property": "band gap", "method": {"name": "HSE06, without phonons or spin–orbit coupling", "program": "dft", "known_error": "In our tests on nine magnetic oxides of copper, HSE06's gap was always wider than the measured one, by 1.4 eV on average."}, "notes": ["Excitations within a partly filled d shell can absorb light far below this gap.", "Coordinates of k are in the reciprocal axes of the conventional cell.", "The remaining notes are on the crystal's structure and ground state.", "r²SCAN can choose the wrong magnetic order, or give one to a crystal that really has none."], "structure": {"cell": {"a": 8.823, "b": 6.148, "c": 7.558, "beta": 119.63}, "sites": [["Na", "2a", 0, 0, 0], ["Cu", "4f", 0.25, 0.25, 0.5], ["H", "2c", 0, 0, 0.5], ["H", "4i", 0.208, 0, 0.7226], ["S", "4i", 0.4101, 0, 0.1961], ["O", "4i", 0.1557, 0, 0.5732], ["O", "4i", 0.2871, 0, 0.9788], ["O", "4i", 0.3127, 0, 0.309], ["O", "8j", 0.0228, 0.301, 0.2506]], "relaxed_in": "r²SCAN", "starting_structure": "a calculated one from the Materials Project"}, "values": {"band_gap_eV": 4.21, "gap_type": "indirect", "valence_top_at": "zone-boundary point k = (0, 0, 0.5)", "conduction_bottom_at": "zone-boundary point k = (0.5, 0.5, 0)", "least_direct_gap_eV": 4.26, "least_direct_gap_at": "zone-boundary point k = (0, 0, 0.5)", "sizes_of_the_largest_moments_within_atomic_spheres_μB": {"Cu": 0.78}}, "ground_state": {"method": "r²SCAN", "program": "dft", "energy_above_hull_meV_per_atom": 0, "band_gap_eV": 1.51, "magnetic_order": "antiferromagnetic"}, "run_times": {"this_property": ["HSE06 single point with band energies (18 atoms, 45 k-points, bands at 7 k-points, spin-polarised): 58 s on 16 vCPUs (Intel Xeon)."]}}